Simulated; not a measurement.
{"formula": "GdAl2Si2", "space_group": "P-3m1", "property": "Mössbauer parameters", "of": {"nucleus": "155Gd"}, "method": {"name": "r²SCAN", "program": "dft", "known_error": "In our tests its isomer shifts missed 17 measured ones by 0.02 mm/s on average, of a range of 0.7."}, "notes": ["The parameters are for atoms at rest. Velocities are for the γ ray of 86.5 keV. The coupling is eQVzz, for the ground level's tabulated quadrupole moment Q of +1270 mb (Stone, IAEA, INDC(NDS)-0833, 2021).", "The isomer shift is against a source in SmPd₃, from the density at the nucleus by a straight line that is fitted to the measured shifts of 17 sites. Thirteen of those sites are in closely related silicides, and none is in an oxide. In our tests on three metals, Vzz was 0.4 to 1.6 times the measured one.", "Spin–orbit coupling is left out, which can move the gradients at and beside Gd. In our tests it moved some heavy elements' by next to nothing, and Bi's in Bi₂Se₃ by over half.", "The gradients are those of the magnetic state, whose order, uneven filling of the orbitals or slight distortion can give a site a gradient or an asymmetry that the structure's symmetry forbids.", "The remaining notes are on the crystal's structure and ground state.", "r²SCAN can choose the wrong magnetic order in a metal."], "caution": "The crystal's structure or ground state is in some doubt; see the notes after the results.", "values": {"sites": {"Gd": {"isomer_shift_mm_per_s": 0.57, "quadrupole_coupling_mm_per_s": -0.57, "Vzz_1e21_V_per_m2": -1.3, "asymmetry": 0, "Vzz_axis": "along c"}}}, "structure": {"cell": {"a": 4.185, "c": 6.676}, "sites": [["Gd", "1a", 0, 0, 0], ["Al", "2d", "1/3", "2/3", 0.359], ["Si", "2d", "1/3", "2/3", 0.737]], "relaxed_in": "r²SCAN", "starting_structure": "a measured one from the Crystallography Open Database"}, "ground_state": {"method": "r²SCAN", "program": "dft", "energy_above_hull_meV_per_atom": 0, "magnetic_order": "ferromagnetic", "kind_of_order_is_decided_in_this_method": false}, "notes_on_the_results": {"notes": ["No hyperfine field is given, since in our tests at Eu and Gd its contact part was 3 to 8 times the whole measured field.", "The remaining notes are on the crystal's structure and ground state.", "The magnetic order is undecided, since the lowest states are too close to rank with confidence."]}, "run_times": {"this_property": ["r²SCAN single point with electric field gradients, 2 runs (5 atoms, spin-polarised): 21 s (2,250 k-points) and 32 s (4,356 k-points) on 16 vCPUs (AMD EPYC)."]}}